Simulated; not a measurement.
{"formula": "SrCoF6", "space_group": "R-3", "property": "electric field gradients and quadrupole couplings", "method": {"name": "r²SCAN+U (U = 2.3 eV on Co)", "program": "dft", "known_error": "In our tests on 74 crystals, none a known magnet or with a U, 83 quadrupole couplings lay typically 10% from the measured ones, but small ones can be far off, and in four salts with nearly degenerate d orbitals Fe's Mössbauer splittings were mostly 1.6 to 3 times too large."}, "notes": ["The gradients are for atoms at rest. Vzz is the tensor's principal value of largest size. A coupling is the size of eQVzz/h, for the isotope's tabulated quadrupole moment Q (Stone, IAEA, INDC(NDS)-0833, 2021).", "The gradients are those of the magnetic state, whose order, uneven filling of the orbitals or slight distortion can give a site a gradient or an asymmetry that the structure's symmetry forbids. Where it makes a site's atoms differ, the largest is given. An NQR line leaves out the hyperfine field of that order, which would split it.", "The remaining notes are on the crystal's structure and ground state.", "In our tests on five chlorides and bromides, the gap in r²SCAN with a U was up to 1.5 eV too narrow. We have tested no fluoride, whose gap may be several eV too narrow.", "r²SCAN+U can choose the wrong magnetic order, or give one to a crystal that really has none."], "caution": "The crystal's structure or ground state is in some doubt; see the notes after the results.", "structure": {"cell": {"a": 5.166, "c": 14.229}, "sites": [["Sr", "3a", 0, 0, 0], ["Co", "3b", 0, 0, 0.5], ["F", "18f", 0.0287, 0.4145, 0.0944]], "relaxed_in": "r²SCAN+U (U = 2.3 eV on Co)", "starting_structure": "a calculated one from the Open Quantum Materials Database"}, "values": {"sites": {"Sr": {"Vzz_1e21_V_per_m2": 1.48, "asymmetry": 0.0, "isotope": "87Sr", "quadrupole_coupling_size_MHz": 10.9, "highest_NQR_line_MHz": 1.82}, "Co": {"Vzz_1e21_V_per_m2": 14.6, "asymmetry": 0.0, "Vzz_axis": "along c", "isotope": "59Co", "quadrupole_coupling_size_MHz": 149, "highest_NQR_line_MHz": 31.9}, "F": {"Vzz_1e21_V_per_m2": 18.0, "asymmetry": 0.05}}}, "ground_state": {"method": "r²SCAN+U", "program": "dft", "energy_above_hull_meV_per_atom": 38, "magnetic_order": "ferromagnetic", "kind_of_order_is_decided_in_this_method": false}, "notes_on_the_results": {"notes": ["By Löwdin's projections, Co's d orbitals hold 6.81 electrons, and dxy + dx²−y² − (dxz + dyz)/2 − dz² is +0.46, with z along the axis of Vzz. These counts move charge from anions to cations, so they compare only between sites with like neighbours, and to about 0.03 electron. A positive imbalance makes Vzz more positive, but uneven p orbitals, which aren't counted, often outweigh it.", "The remaining notes are on the crystal's structure and ground state.", "The crystal lies 38 meV per atom above another structure of this formula, one built by analogy with a form of SrNiF₆, in space group R-3m.", "The magnetic order is undecided, since the lowest states are too close to rank with confidence.", "The gap depends on the order: in r²SCAN+U and on the same k-points, another state, with opposed spins and no net moment, has a gap that is 0.15 eV wider.", "The electrons with a U may settle in several states, and this is the lowest that a search found in this cell."]}, "run_times": {"this_property": ["r²SCAN+U single point with electric field gradients (8 atoms, 8×8×8 k-mesh, spin-polarised): 17 s on 16 vCPUs (AMD EPYC).", "r²SCAN+U single point (8 atoms, 8×8×8 k-mesh, spin-polarised): 21 s on 16 vCPUs (Intel Xeon).", "Together these used 10 vCPU-minutes."]}}